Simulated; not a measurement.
{"formula": "Ag2GeTe2S", "space_group": "Cmc2_1", "property": "point defect", "of": {"defect": "Te on Ge's site"}, "method": {"name": "r²SCAN+rVV10 supercell at one k-point, searched from several starting structures in PBEsol, corrected for its size, and set against HSE06's band edges", "program": "VASP 6.6.1, with our DFT code for the band edges and the permittivity, and pydefect 0.10.1 for the correction"}, "notes": ["Only the nearest neighbours are listed, so longer bonds may be left out.", "The remaining notes are on the crystal's structure and ground state.", "r²SCAN+rVV10 puts Cu's and Ag's filled d levels too high, so such a compound's gap is typically 0.6 to 1.1 eV too narrow, and can close."], "caution": "Some of these results are doubtful; see the notes after them.", "values": {"host_band_gap_eV": 0.68, "stable_charges": [0], "further_charges_may_be_stable": true, "transition_levels": [], "formation_energy_with_fermi_level_at_valence_band_top_eV": {"0": 0.77}, "formation_energy_with_fermi_level_in_mid_gap_eV": 0.77, "growth_for_these_energies": {"favours_the_defect": "most", "chemical_potentials_from_elements_at_0_K_eV": {"Te": 0.0, "Ge": -0.14}, "in_equilibrium_with": ["the phases into which the crystal would decompose, in its place", "elemental Te", "solid GeTe from Alexandria"]}}, "structure": {"cell": {"a": 13.102, "b": 7.352, "c": 6.824}, "sites": [["Ag", "8b", 0.1386, 0.1679, 0], ["Ge", "4a", 0, 0.355, 0.4977], ["Te", "8b", 0.1633, 0.1932, 0.3988], ["S", "4a", 0, 0.3616, 0.8517]], "relaxed_in": "r²SCAN+rVV10", "starting_structure": "a calculated one from the Alexandria database"}, "ground_state": {"method": "r²SCAN+rVV10", "program": "our DFT code", "energy_above_hull_meV_per_atom": 59, "magnetic_order": "none"}, "notes_on_the_results": {"notes": ["Charges from +2 to 0 were calculated, in a supercell of 48 atoms whose images lie 10.0 Å apart. There, at one mean-value k-point, away from Γ, VASP relaxed ten defect structures with PBEsol, and then, with r²SCAN+rVV10, the best at each charge that the defect held. A relaxation stops, often at its first step in the second functional, once it is predicted to gain under 4 meV more in the first or 8 meV in the second, and that gain is counted. One that runs out of steps may have up to 50 meV left. The size correction (after Kumagai and Oba) uses a static permittivity of 12.4 to 16.2 by axis, from our DFT code's perturbation theory with r²SCAN. That functional gives this crystal a direct gap of only 0.48 eV, so the permittivity is a rough one, from a coarse k-mesh that avoids the points of high symmetry.", "Aligned by the mean electrostatic potential, HSE06's valence-band top lies 0.29 eV below r²SCAN+rVV10's, and its conduction-band bottom 0.16 eV above r²SCAN+rVV10's, whose gap is 0.23 eV with the supercell's settings. These values leave out spin–orbit coupling, which narrows the ground state's gap by 0.03 eV. Unless it is said below, a deep level stays put while those edges move, so its depth changes by that edge's shift.", "The defect is neutral at every Fermi level, with no level in the gap.", "At a charge of 0, it has 2 S at 2.65 to 2.75 Å and 2 Te at 2.81 Å, where Ge had 2 S at 2.31 to 2.42 Å and 2 Te at 2.54 Å, and lies 0.5 Å off the site, and one S atom has moved 0.7 Å away from the defect's site.", "These energies put the crystal 59 meV per atom above its competing phases of other formulas, so it is taken as level with them, which narrows the chemical potentials' range or fixes them.", "No run was made at a negative charge, since the search stops where PBEsol shows no level of the defect's own for more electrons, so such a state isn't ruled out.", "No growth is in equilibrium with so unstable a crystal. Its own atoms' chemical potentials are on average 0.06 eV higher than those that are used, and one element's may be many times that, which would shift the formation energies, but not the levels. The supercell's shape and volume were held, and the strain around this Te reaches its images, so the formation energies may be too high or too low."], "on_the_method": {"known_error": "This sort of defect wasn't checked systematically, but donors' levels deeper than 0.1 eV were 0.4 eV from measured ones on average, and anion vacancies' 0.6 eV; formation energies were 0.5 eV off for Schottky and Frenkel pairs, nearly all in halides, and a like calculation of neutral oxygen vacancies was 0.8 eV off."}}, "run_times": {"this_property": ["Our DFT code, r²SCAN single point, 2 runs (12 atoms): 17 s (36 k-points) and 28 s (120 k-points) on 4 vCPUs (AMD EPYC).", "Our DFT code, r²SCAN single point with band energies, 2 runs (12 atoms, 72 k-points): 29 s (bands at 22 k-points) and 3.0 min (bands at 86 k-points) on 4 vCPUs (AMD EPYC).", "Our DFT code, HSE06 single point with band energies, 2 runs (12 atoms, 48 k-points): 3.8 min (bands at 4 k-points) and 3.8 min (bands at 5 k-points) on 16 vCPUs (AMD EPYC).", "Our DFT code, HSE06 single point (12 atoms, 48 k-points): 2.4 min on 16 vCPUs (AMD EPYC).", "Our DFT code, r²SCAN single point with band energies (12 atoms, 64 k-points, bands at 4 k-points): 19 s on 4 vCPUs (AMD EPYC).", "Our DFT code, r²SCAN DFPT permittivity and Born charges with their ground state (12 atoms, 36 k-points): 4.6 min on 16 vCPUs (AMD EPYC).", "Our DFT code, r²SCAN DFPT Γ-point phonons with their ground state (12 atoms, 36 k-points): 36 min on 16 vCPUs (AMD EPYC).", "pydefect, finite-size charge corrections, 5 runs: 2 to 3 s each on 4 vCPUs, summing to 13 s.", "Its runs, timed or not, include those on the perfect crystal, and any on an element, but not those behind its hull of competing phases."]}}